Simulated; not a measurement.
{"formula": "Ti2AlN", "space_group": "P6_3/mmc", "property": "dilute substitutional solute", "of": {"solute": "F", "on_the_site_of": "N"}, "method": {"name": "r²SCAN supercell, relaxed in a fixed cell and corrected for its strain", "program": "dft", "known_error": "In pure non-magnetic metals, plain r²SCAN missed 22 measured heats of solution by 0.13 eV on average and up to 0.5, 32 changes of volume by 0.6 Å³ and up to 3.8, with transition metals' the worst, and 18 bindings with a vacancy by 0.07 eV and up to 0.2, and all three heats at saturation were 0.3 to 0.7 eV too high; no compound was checked."}, "notes": ["One atom of F took the place of one of N in a supercell of 96 atoms that repeats every 10.3 Å, and the atoms were relaxed in the fixed cell.", "No site between the atoms was calculated. Each relaxation kept its starting symmetry, so a lower form with less would have been missed. Zero-point motion and the entropy of vibrations are left out.", "Only the kinds of vacancy beside the solute were calculated, and the host's commonest may be another."], "structure": {"cell": {"a": 2.976, "c": 13.622}, "sites": [["Ti", "4f", "1/3", "2/3", 0.5856], ["Al", "2c", "1/3", "2/3", 0.25], ["N", "2a", 0, 0, 0]], "relaxed_in": "r²SCAN", "starting_structure": "a calculated one from the Materials Project"}, "values": {"replaces": "N", "heat_of_solution_from_its_element_eV": -2.76, "chemical_potential_of_the_replaced_atom_for_that_heat_from_its_element_eV": -3.98, "heat_of_solution_at_saturation_eV": 2.2, "change_of_volume_Å3_per_solute_atom": 1.6, "strongest_binding_with_a_neighbouring_vacancy_that_is_not_rare_at_that_chemical_potential_eV": 0.18, "that_vacancy_is_of": "N"}, "ground_state": {"method": "r²SCAN", "program": "dft", "energy_above_hull_meV_per_atom": 0, "magnetic_order": "none"}, "notes_on_the_results": {"notes": ["Its heat of solution on N is −2.76 eV, counted from F₂ molecules, so dissolving it gives off heat. That is for the growth of the host that favours the solute most, with a chemical potential, counted from the element at 0 K, of −3.98 eV for N, in equilibrium with solid Ti₃AlN (structure by analogy) and solid TiAl from the Materials Project. At saturation the heat on N is 2.20 eV, with chemical potentials, counted from the elements at 0 K, of −4.96 eV for F and −3.98 eV for N, in equilibrium with solid Ti₃AlN (structure by analogy), solid AlF₃ from the Materials Project and solid TiAl from the Materials Project. That heat depends on how stable solid Ti₃AlN really is, for which only a predicted structure was used. The higher that is, the less dissolves there. The other elements' sites weren't calculated, and may be cheaper.", "Relaxing moves the nearest atoms: 6 Ti by 0.13 Å outwards on average. By the cell's stress and the host's bulk modulus, each atom of F would swell the crystal by 1.6 Å³, or 12% of a mean atom's volume. No moment was put on the solute.", "Its binding energy with a vacancy of N at 2.98 Å is 0.18 eV, so they attract. There the F, which is on N, moves 0.06 Å away from the empty site. With other neighbours it is 1.41 eV for Ti at 2.08 Å. Each is counted from the solute and the vacancy in cells of their own, with every cell corrected for its strain. A lone vacancy takes 1.09 eV on N and 3.35 eV on Ti, in the growth for which the heat of solution is given. A kind that takes over 0.3 eV more than the cheapest is rare, and its binding doesn't count."]}, "run_times": {"this_property": ["Choice of a supercell: 2 s on 16 vCPUs (Intel Xeon).", "r²SCAN single point, 3 runs (8 atoms, 2,160 k-points): 15 to 16 s each on 4 vCPUs, summing to 46 s.", "r²SCAN single point, 10 runs: from 66 s (96 atoms, 18 k-points, spin-polarised) to 6.6 min (95 atoms, 180 k-points) on 16 vCPUs (AMD EPYC), summing to 32 min.", "r²SCAN relaxation in a fixed cell, 10 runs (18 k-points): from 46 s (95 atoms, 4 steps) to 1.7 min (96 atoms, 5 steps) on 16 vCPUs (AMD EPYC), summing to 12 min.", "Together these used 12 vCPU-hours.", "Its runs, timed or not, include those on the perfect crystal, but not any shared ones behind its elements' energies and its competing phases."]}}